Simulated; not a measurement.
{"formula": "CoNi2Pd3", "space_group": "Pmmn", "property": "plasma frequency and Fermi velocity", "method": {"name": "r²SCAN", "program": "The DFT code and BoltzTraP2 26.3.1", "known_error": "In our tests on 28 metals, its plasma frequencies missed the measured ones by 13% in the median and were mostly too high, most of all in the magnets Fe and FeSn, at 1.7 and 2.6 times the measured."}, "notes": ["BoltzTraP2 interpolated the bands from 1472 irreducible k-points. The sums over the Fermi surface are at 300 K, without spin–orbit coupling. The plasma frequency is Drude's, unscreened. All electrons are taken to have one mean free path λ, which isn't calculated. Correlations that make electrons heavier are left out.", "These are the figures of the magnetic order that is given, and can change much with that order.", "The remaining notes are on the crystal's structure and ground state.", "r²SCAN puts the magnetic metals Cr, Fe and Co too low in energy beside many of their compounds, so one that has been made can seem unstable, most of all where that element is among its competing phases.", "r²SCAN can give a metal moments that are too large, or that the real one lacks, and can choose the wrong order."], "structure": {"origin_choice": 2, "cell": {"a": 2.662, "b": 13.103, "c": 4.532}, "sites": [["Co", "2a", 0.25, 0.25, 0.219], ["Ni", "4e", 0.25, 0.5839, 0.5958], ["Pd", "2b", 0.25, 0.75, 0.294], ["Pd", "4e", 0.25, 0.0827, 0.9051]], "relaxed_in": "r²SCAN", "starting_structure": "a calculated one from the Alexandria database"}, "values": {"plasma_frequency_eV": 5.47, "rms_fermi_velocity_1e5_m_per_s": 4.73, "resistivity_times_mean_free_path_1e-16_ohm_m2": 9.82, "lowest_plasma_frequency_eV": 4.92, "highest_plasma_frequency_eV": 6.2, "resistivity_times_mean_free_path_along_best_axis_1e-16_ohm_m2": 7.36, "resistivity_times_mean_free_path_along_worst_axis_1e-16_ohm_m2": 12.5, "spin_polarisation_of_current_percent": 48}, "ground_state": {"method": "r²SCAN", "program": "dft", "energy_above_hull_meV_per_atom": 91, "magnetic_order": "ferromagnetic"}, "notes_on_the_results": {"notes": ["The plasma frequency is 6.20 eV along a, 5.19 along b and 4.92 along c, with a root mean square of 5.47.", "The resistivity times λ is 7.36 × 10⁻¹⁶ Ω m² along a, 11.2 along b and 12.5 along c, with a harmonic mean of 9.82.", "The mean plasma frequency is 4.71 eV for the majority spin and 2.78 eV for the minority spin, which add in squares. In these sums the two spins have 0.13 and 0.54 states per eV and atom, with root-mean-square velocities of 9.14 and 2.68 × 10⁵ m/s. With one relaxation time, the current's spin polarisation is 48%, in favour of the majority spin."]}, "run_times": {"this_property": ["r²SCAN single point with band energies, 15 runs (12 atoms, 576 k-points, spin-polarised): from 33 s to 79 s (both of those: bands at 160 k-points) on 16 vCPUs, summing to 15 min.", "BoltzTraP2, band interpolation and Boltzmann transport, 4 runs (12 atoms, 34 bands): from 40 s (250 irreducible k-points) to 52 s (96 irreducible k-points) on 4 vCPUs (AMD EPYC), summing to 3.0 min.", "Together these used 4.3 vCPU-hours."]}}